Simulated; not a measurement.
{"formula": "CrSnSe2", "space_group": "R-3m", "property": "electric field gradients and quadrupole couplings", "method": {"name": "r²SCAN", "program": "dft", "known_error": "In our tests on 74 crystals, none a known magnet or with a U, 83 quadrupole couplings lay typically 10% from the measured ones, but small ones can be far off, and in four salts with nearly degenerate d orbitals Fe's Mössbauer splittings were mostly 1.6 to 3 times too large."}, "notes": ["The gradients are for atoms at rest. Vzz is the tensor's principal value of largest size. A coupling is the size of eQVzz/h, for the isotope's tabulated quadrupole moment Q (Stone, IAEA, INDC(NDS)-0833, 2021).", "Spin–orbit coupling is left out, which can move the gradients at and beside Sn. In our tests it moved some heavy elements' by next to nothing, and Bi's in Bi₂Se₃ by over half.", "The remaining notes are on the crystal's structure and ground state.", "Without a U, r²SCAN can turn an insulating sulfide or selenide with moments into a metal, as r²SCAN did GaV₄S₈ in our tests, though most such metals had no gap in HSE06 either.", "r²SCAN can give a metal moments that are too large, or that the real one lacks, and can choose the wrong order."], "caution": "Some of these results are doubtful; see the notes after them.", "structure": {"cell": {"a": 3.562, "c": 26}, "sites": [["Cr", "3a", 0, 0, 0], ["Sn", "3b", 0, 0, 0.5], ["Se", "6c", 0, 0, 0.388]], "relaxed_in": "r²SCAN", "starting_structure": "a calculated one from the Alexandria database"}, "values": {"sites": {"Cr": {"Vzz_1e21_V_per_m2": 0.53, "asymmetry": 0.61, "Vzz_axis": "at 79° to its shortest bond (to Se)", "isotope": "53Cr", "quadrupole_coupling_size_MHz": 1.93, "highest_NQR_line_MHz": 1.02}, "Sn": {"Vzz_1e21_V_per_m2": 7.78, "asymmetry": 0.18}, "Se": {"Vzz_1e21_V_per_m2": 5.43, "asymmetry": 0.6}}}, "ground_state": {"method": "r²SCAN", "program": "dft", "energy_above_hull_meV_per_atom": 81, "magnetic_order": "antiferromagnetic", "kind_of_order_is_decided_in_this_method": false}, "notes_on_the_results": {"notes": ["By Löwdin's projections, Cr's d orbitals hold 4.80 electrons, and dxy + dx²−y² − (dxz + dyz)/2 − dz² is +0.02, with z along the axis of Vzz. These counts move charge from anions to cations, so they compare only between sites with like neighbours, and to about 0.03 electron. A positive imbalance makes Vzz more positive, but uneven p orbitals, which aren't counted, often outweigh it.", "At Sn and Se, a coarser mesh of k-points may change the gradient by up to a quarter, or by 0.04 × 10²¹ V/m² where it is small.", "The gradients are those of the magnetic state, whose order, uneven filling of the orbitals or slight distortion can give a site a gradient or an asymmetry that the structure's symmetry forbids. Where it makes a site's atoms differ, the largest is given. Vzz runs from +6.56 to +7.78 at Sn and from +4.99 to +5.43 at Se. An NQR line leaves out the hyperfine field of that order, which would split it.", "The remaining notes are on the crystal's structure and ground state.", "The magnetic order is undecided, since the lowest states are too close to rank with confidence.", "In its magnetic order, a distortion strains the crystal by up to 1.3% and shifts atoms by up to 0.04 Å, which is averaged out in the structure that is given."]}, "run_times": {"this_property": ["r²SCAN single point with electric field gradients, 2 runs (16 atoms, spin-polarised): 92 s (300 k-points) and 2.2 min (540 k-points) on 16 vCPUs (AMD EPYC).", "r²SCAN single point (16 atoms, 800 k-points, spin-polarised): 4.7 min on 16 vCPUs (AMD EPYC).", "Together these used 2.2 vCPU-hours."]}}